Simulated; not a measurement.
{"formula": "Nd3MoO7", "space_group": "P2_12_12_1", "property": "orbital make-up of the electronic states", "method": {"name": "r²SCAN+U (U = 2.7 eV on Mo), with Löwdin's projections of the states", "program": "our DFT code", "known_error": "In our tests on eleven compounds of Cr to Ni, VASP's U, which acts on other orbitals than our DFT code's, gave the d states 1 to 9 points more of the valence edge, in one made the lowest empty state another band's, and moved the d states' centre up by up to 0.4 eV and the anion's p down by up to 0.6 in the five where those were compared, while another choice of orbitals often changes a share by 10 to 60% of itself."}, "notes": ["Our DFT code projects the states on free atoms' orbitals, made orthogonal by Löwdin's method, and our own script averages over energy, so counts and shares are approximate.", "A shell's centre is the mean energy of the middle 80% of its filled states, over all its element's atoms, and its marks are the means around their 10% and 90% points. Its count includes its share of the bonds, so a formally empty shell has one too.", "What a shell has below the lowest energy that is counted, as in the 2s bands of N, O and F, is left out, so its count can be short.", "Energies are from the valence-band top, and states are counted down to −12 eV. A shell may have gaps between its marks, so its centre is a mean and needn't be a level. Weight in a distant band can pull a mark far out, and the centre too.", "The U lowers the filled states of the shell that it acts on and raises the empty ones, so these figures depend on its size.", "The shares of the highest filled and the lowest empty state are means over any states that are degenerate with them. Those within 0.3 eV can differ, since a flatter band nearby can outweigh that state.", "The rest of the states lies in shells that aren't named, such as most elements' outer s, or in no orbital, as between the atoms. Most metals' empty p shells aren't projected on, so their neighbours' counts and shares take in part of that weight.", "The d shell of Nd is wide enough to take in part of the neighbours' states, so its weight in the filled states can be too high.", "The remaining notes are on the crystal's structure and ground state.", "Nd is calculated as trivalent, with its 4f electrons held in the core, so their moment and levels are left out. Its PAW file is pslibrary's, regenerated with an added f projector that was set by agreement with VASP.", "The gap in r²SCAN+U may be too narrow, but a U on Mo or W can also open a gap in a crystal that is really a metal.", "r²SCAN+U can choose the wrong magnetic order, or give one to a crystal that really has none.", "A U can give moments to a compound with one d electron that really has none, as it does the metal SrVO₃, and VO₂, whose ions really pair."], "caution": "The crystal's structure or ground state is in some doubt; see the notes after the results.", "values": {"filled_shells": {"Nd 5d": {"electrons_per_atom": 1.2, "centre_eV": -3.36, "lower_mark_eV": -5.2, "upper_mark_eV": -2.0}, "Mo 4d": {"electrons_per_atom": 3.5, "centre_eV": -4.65, "lower_mark_eV": -6.1, "upper_mark_eV": -0.6}, "O 2p": {"electrons_per_atom": 4.9, "centre_eV": -3.05, "lower_mark_eV": -5.2, "upper_mark_eV": -1.7}}, "shares_within_0.3_eV_of_the_valence_band_top_percent": {"Mo 4d": 48, "O 2p": 44, "Nd 5d": 5, "the rest": 3}, "shares_within_0.3_eV_of_the_conduction_band_bottom_percent": {"Mo 4d": 65, "O 2p": 27, "Nd 5d": 5, "the rest": 3}, "shares_of_the_highest_filled_state_percent": {"Mo 4d": 47, "O 2p": 45, "Nd 5d": 4, "the rest": 4}, "shares_of_the_lowest_empty_state_percent": {"Mo 4d": 67, "O 2p": 25, "Nd 5d": 5, "the rest": 3}}, "structure": {"cell": {"a": 7.596, "b": 7.631, "c": 10.868}, "sites": [["Nd", "4a", 0.0047, 0.0414, 0.2838], ["Nd", "4a", 0.0037, 0.5559, 0.7703], ["Nd", "4a", 0.237, 0.2096, 0.0048], ["Mo", "4a", 0.2497, 0.2541, 0.4996], ["O", "4a", 0.001, 0.2876, 0.8676], ["O", "4a", 0.005, 0.6656, 0.9938], ["O", "4a", 0.0153, 0.7555, 0.3673], ["O", "4a", 0.196, 0.3752, 0.3572], ["O", "4a", 0.2157, 0.4392, 0.6229], ["O", "4a", 0.2135, 0.9273, 0.1226], ["O", "4a", 0.2106, 0.9604, 0.8778]], "relaxed_in": "r²SCAN+U (U = 2.7 eV on Mo)", "starting_structure": "a calculated one from the Materials Project"}, "ground_state": {"method": "r²SCAN+U", "program": "our DFT code", "energy_above_hull_meV_per_atom": 0, "magnetic_order_without_4f_moments": "antiferromagnetic"}, "notes_on_the_results": {"notes": ["The remaining notes are on the crystal's structure and ground state.", "The electrons with a U may settle in several states, and this is the lowest that a search found in this cell."]}, "run_times": {"this_property": ["Our DFT code, r²SCAN+U single point with density of states (44 atoms, 48 k-points, 320-point k-mesh for the density of states, spin-polarised): 15 min on 16 vCPUs (AMD EPYC)."]}}